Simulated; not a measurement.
{"formula": "Ba2Co2PaO6", "space_group": "R-3m", "property": "electric field gradients and quadrupole couplings", "method": {"name": "r²SCAN+U (U = 2.3 eV on Co)", "program": "dft", "known_error": "In our tests on 74 crystals, none a known magnet or with a U, 83 quadrupole couplings lay typically 10% from the measured ones, but small ones can be far off, and in four salts with nearly degenerate d orbitals Fe's Mössbauer splittings were mostly 1.6 to 3 times too large."}, "notes": ["The gradients are for atoms at rest. Vzz is the tensor's principal value of largest size. A coupling is the size of eQVzz/h, for the isotope's tabulated quadrupole moment Q (Stone, IAEA, INDC(NDS)-0833, 2021).", "Spin–orbit coupling is left out, which can move the gradients at and beside Pa. In our tests it moved some heavy elements' by next to nothing, and Bi's in Bi₂Se₃ by over half.", "The gradients are those of the magnetic state, whose order, uneven filling of the orbitals or slight distortion can give a site a gradient or an asymmetry that the structure's symmetry forbids. Where it makes a site's atoms differ, the largest is given. An NQR line leaves out the hyperfine field of that order, which would split it.", "The remaining notes are on the crystal's structure and ground state.", "Few compounds of Pa have been made, so a missing competing phase is likelier than usual.", "In our tests on oxides, the gap in r²SCAN with a U missed measured ones by 0.5 eV on average, and was about as often too wide as too narrow.", "r²SCAN+U can choose the wrong magnetic order, or give one to a crystal that really has none."], "caution": "The crystal's structure or ground state is in some doubt; see the notes after the results.", "values": {"sites": {"Ba": {"Vzz_1e21_V_per_m2": 1.33, "asymmetry": 0.0, "isotope": "137Ba", "quadrupole_coupling_size_MHz": 7.59, "highest_NQR_line_MHz": 3.8}, "Co": {"Vzz_1e21_V_per_m2": -1.27, "asymmetry": 0.0, "Vzz_axis": "along c", "isotope": "59Co", "quadrupole_coupling_size_MHz": 12.9, "highest_NQR_line_MHz": 2.75}, "Pa": {"Vzz_1e21_V_per_m2": null}, "O": {"Vzz_1e21_V_per_m2": 1.68, "asymmetry": 0.77, "isotope": "17O", "quadrupole_coupling_size_MHz": 1.04, "highest_NQR_line_MHz": 0.286}}}, "structure": {"cell": {"a": 6.154, "c": 16.856}, "sites": [["Ba", "6c", 0, 0, 0.2178], ["Co", "6c", 0, 0, 0.4309], ["Pa", "3a", 0, 0, 0], ["O", "18h", 0.1559, 0.8441, 0.0829]], "relaxed_in": "r²SCAN+U (U = 2.3 eV on Co)", "starting_structure": "a calculated one from the Alexandria database"}, "ground_state": {"method": "r²SCAN+U", "program": "dft", "energy_above_hull_meV_per_atom": 159, "magnetic_order": "antiferromagnetic"}, "notes_on_the_results": {"notes": ["In 10²¹ V/m², Vzz comes out as −52.0 (asymmetry 0.00) at Pa. That isn't given as a value, since the f shell may be partly filled, and this calculation can't be relied on for which of its orbitals are filled.", "By Löwdin's projections, Co's d orbitals hold 7.47 electrons, and dxy + dx²−y² − (dxz + dyz)/2 − dz² is −0.53, with z along the axis of Vzz. These counts move charge from anions to cations, so they compare only between sites with like neighbours, and to about 0.03 electron. A positive imbalance makes Vzz more positive, but uneven p orbitals, which aren't counted, often outweigh it.", "The remaining notes are on the crystal's structure and ground state.", "The lowest calculated mixture of competing phases rests on the fitted energy of Co, with which that metal's compounds are usually off by 0.1 eV for each of its atoms, and seldom by over 0.3. Alloys and other metal-rich compounds of Co are left out in r²SCAN+U, and one of them might lower the mixture.", "The electrons with a U may settle in several states, and this is the lowest that a search found in this cell."]}, "run_times": {"this_property": ["r²SCAN+U single point with electric field gradients (22 atoms, 108 k-points, spin-polarised): 39 s on 16 vCPUs (Intel Xeon).", "r²SCAN+U single point (22 atoms, 108 k-points, spin-polarised): 14 s on 16 vCPUs (AMD EPYC).", "Together these used 14 vCPU-minutes."]}}